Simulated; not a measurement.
{"formula": "Cs2Gd2TeS3", "space_group": "P3m1", "property": "relaxed structure and formation energy", "method": {"name": "r²SCAN+rVV10", "program": "dft"}, "notes": ["A learned potential took the relaxation's first steps, and DFT finished it. No distortion of lower symmetry was looked for, except any that an order of spins or orbitals brings, so the crystal may be unstable against one.", "The values with spin–orbit coupling rest on a further run, with no atom moved and the spins started along c. All the others leave it out.", "The hull is built from a list of measured and predicted phases of these elements, in the same method. Most of those were relaxed by a learned potential and then loosely by DFT, which in a few left the potential's cell as it was.", "A label such as Cs1 counts that element's sites, in the structure's order.", "Our list of phases has no other structure of this formula, so none was compared.", "Its gap is called direct or indirect in the zone of the magnetic cell, which is twice as large as the crystal's primitive cell and folds its bands.", "The gap in r²SCAN+rVV10 is typically 20 to 30% too narrow, by our tests.", "With spin–orbit coupling a gap in r²SCAN+rVV10 is usually too narrow, so it needn't be nearer the real one than the gap without.", "r²SCAN+rVV10 can choose the wrong magnetic order, or give one to a crystal that really has none."], "caution": "Some of these results are doubtful; see the notes after them.", "structure": {"cell": {"a": 4.197, "c": 16.502}, "sites": [["Cs", "1a", 0, 0, 0], ["Cs", "1b", "1/3", "2/3", 0.4786], ["Gd", "1c", "2/3", "1/3", 0.2391], ["Gd", "1c", "2/3", "1/3", 0.7618], ["Te", "1a", 0, 0, 0.6476], ["S", "1a", 0, 0, 0.3262], ["S", "1b", "1/3", "2/3", 0.1514], ["S", "1b", "1/3", "2/3", 0.847]], "relaxed_in": "r²SCAN+rVV10", "before_relaxation": {"source": "a calculated one from the Open Quantum Materials Database", "space_group": "P3m1", "cell": {"a": 4.231, "c": 16.595}, "sites": [["Cs", "1a", 0, 0, 0], ["Cs", "1b", "1/3", "2/3", 0.4783], ["Gd", "1c", "2/3", "1/3", 0.2387], ["Gd", "1c", "2/3", "1/3", 0.7612], ["Te", "1a", 0, 0, 0.6472], ["S", "1a", 0, 0, 0.325], ["S", "1b", "1/3", "2/3", 0.1517], ["S", "1b", "1/3", "2/3", 0.8455]]}}, "values": {"formation_energy_eV_per_atom": -1.991, "energy_above_hull_meV_per_atom": 25, "cohesive_energy_eV_per_atom": 4.73, "band_gap_eV": 1.29, "gap_is_direct": true, "least_direct_gap_eV": 1.29, "density_g_per_cm3": 5.3, "volume_Å3_per_atom": 31.47, "magnetic_order": "antiferromagnetic", "kind_of_order_is_decided_in_this_method": false, "net_moment_μB_per_formula_unit": 0.0, "formation_energy_with_spin_orbit_eV_per_atom": -1.99, "band_gap_with_spin_orbit_eV": 1.07, "dimensions_of_bonding": 3, "is_polar": true, "nearest_neighbours_Å": {"Gd–S": 2.8, "Gd–Te": 3.07, "Cs–S": 3.48}, "neighbours": {"Cs1": "6 S (3 at 3.48 and 3 at 3.50 Å) [CsS₆ trigonal prism]", "Cs2": "3 S at 3.49 Å and 3 Te at 3.69 Å [distorted CsS₃Te₃ trigonal prism]", "Gd1": "6 S at 2.82 Å [GdS₆ octahedron, angles 84 to 96°]", "Gd2": "3 S at 2.80 Å and 3 Te at 3.07 Å [GdS₃Te₃ octahedron, angles 86 to 97°]", "Te": "3 Gd at 3.07 Å and 3 Cs at 3.69 Å", "S1, S2 and S3": "3 Gd at 2.80 to 2.82 Å and 3 Cs at 3.48 to 3.50 Å"}, "lowest_mixture_of_other_formulas": [{"formula": "CsGdS2", "space_group": "P6_3/mmc", "share_of_atoms": 0.75, "formation_energy_eV_per_atom": -2.139}, {"formula": "CsGdTe2", "space_group": "P6_3/mmc", "share_of_atoms": 0.25, "formation_energy_eV_per_atom": -1.647, "structure_is_by_analogy": true}], "energy_above_that_mixture_meV_per_atom": 25}, "notes_on_the_results": {"notes": ["Through its 6 S, Gd1 shares edges with 6 Gd. Through its 3 Te and 3 S, Gd2 shares edges with 6 Gd. That count leaves out Cs.", "The formation energy is relative to bcc Cs, ferromagnetic hcp Gd, trigonal Te and orthorhombic S₈.", "The magnetic order is undecided, since the lowest states are too close to rank with confidence.", "The gap depends on the order: in r²SCAN+rVV10 and on the same k-points, another state, with a net moment of 7.0 μB per formula unit, has a gap that is 0.21 eV narrower."], "on_the_method": {"known_error": "On compounds with a large volume per atom in our tests, it missed measured formation enthalpies by 0.06 eV per atom and volumes by 1.7% on average. Its competing phases and elements may have used any of our builds. Put on one zero, their energies agreed within 0.13 meV per atom in nine of ten, but about one magnetic run in fifty ended in another state."}}, "run_times": {"relaxation_and_ground_state": ["The learned potential PET-OMat, first guess at the structure, which DFT may not use (8 atoms): 7 s on 4 vCPUs (AMD EPYC).", "r²SCAN+rVV10 single point, 6 runs (spin-polarised): from 19 s (8 atoms, 72 k-points, light settings) to 25 s (8 atoms, 72 k-points) on 4 vCPUs (Intel Xeon), summing to 2.2 min.", "r²SCAN+rVV10 single point, 10 runs (spin-polarised): from 7 s (16 atoms, 36 k-points, light settings) to 2.0 min (32 atoms, 72 k-points) on 16 vCPUs, summing to 6.0 min.", "r²SCAN+rVV10 relaxation (8 atoms, 72 k-points, spin-polarised, 5 steps): 17 s on 16 vCPUs (Intel Xeon).", "r²SCAN+rVV10 single point with band energies, 3 runs (16 atoms, spin-polarised): from 7 s (12 k-points, bands at 11 k-points) to 95 s (144 k-points, bands at 55 k-points) on 16 vCPUs, summing to 2.8 min.", "r²SCAN+rVV10+SOC single point with band energies, 2 runs (16 atoms, 12 k-points): 58 s (with a search for the band edges over many further k-points) and 90 s (bands at 11 k-points) on 16 vCPUs (Intel Xeon).", "Together these used 3.2 vCPU-hours."]}}